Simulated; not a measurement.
{"formula": "MnNi9Al2", "space_group": "P4/mmm", "property": "relaxed structure and formation energy", "method": {"name": "r²SCAN", "program": "dft", "known_error": "On magnetic metals in our tests, it missed measured formation enthalpies by 0.08 eV per atom and volumes by 2% on average. Its competing phases and elements may have used any of our builds. Put on one zero, their energies agreed within 0.13 meV per atom in nine of ten, but about one magnetic run in fifty ended in another state."}, "notes": ["A learned potential took the relaxation's first steps, and DFT finished it. No distortion of lower symmetry was looked for, except any that an order of spins or orbitals brings, so the crystal may be unstable against one.", "The hull is built from a list of measured and predicted phases of these elements, in the same method. Most of those were relaxed by a learned potential and then loosely by DFT, which in a few left the potential's cell as it was.", "In our tests the cohesive energies of 22 transition metals missed by 0.4 eV per atom on average, and a compound carries its elements' errors in proportion.", "The states at the Fermi level are averaged over about 0.1 eV.", "A label such as Ni1 counts that element's sites, in the structure's order.", "The formation energy is relative to antiferromagnetic δ-Mn (lower in r²SCAN than its usual form), ferromagnetic fcc Ni and fcc Al.", "Our list of phases has no other structure of this formula, so none was compared.", "r²SCAN can give a metal moments that are too large, or that the real one lacks, and can choose the wrong order."], "values": {"formation_energy_eV_per_atom": -0.342, "energy_above_hull_meV_per_atom": 8, "cohesive_energy_eV_per_atom": 4.7, "band_gap_eV": 0.0, "states_at_fermi_level_per_eV_per_atom": 0.56, "unenhanced_sommerfeld_coefficient_mJ_per_K2_per_mol_of_atoms": 1.32, "density_g_per_cm3": 7.99, "volume_Å3_per_atom": 11.04, "magnetic_order": "ferromagnetic", "kind_of_order_is_decided_in_this_method": true, "net_moment_μB_per_formula_unit": 7.26, "dimensions_of_bonding": 3, "is_polar": false, "nearest_neighbours_Å": {"Ni–Al": 2.49, "Ni–Ni": 2.49, "Mn–Ni": 2.5}, "neighbours": {"Mn": "12 Ni (4 at 2.50 and 8 at 2.51 Å) [cuboctahedron]", "Ni1": "4 Mn at 2.50 Å and 8 Ni at 2.51 Å [cuboctahedron]", "Ni2": "8 Ni (4 at 2.49 and 4 at 2.50 Å) and 4 Al at 2.49 Å [cuboctahedron]", "Ni3": "8 Ni at 2.49 Å and 4 Al at 2.50 Å [cuboctahedron]", "Ni4": "2 Al at 2.49 Å, 8 Ni (2 at 2.49, 4 at 2.50 and 2 at 2.51 Å) and 2 Mn at 2.51 Å [cuboctahedron]", "Al": "12 Ni (8 at 2.49 and 4 at 2.50 Å) [cuboctahedron]"}, "shortest_distances_of_other_pairs_Å": {"Al–Al": 3.51, "Mn–Al": 3.53, "Mn–Mn": 3.54}, "lowest_mixture_of_other_formulas": [{"formula": "Ni3Al", "space_group": "Pm-3m", "share_of_atoms": 0.667, "formation_energy_eV_per_atom": -0.424, "structure_is_from": "the Materials Project"}, {"formula": "MnNi3", "space_group": "Pm-3m", "share_of_atoms": 0.333, "formation_energy_eV_per_atom": -0.203, "structure_is_from": "the Materials Project"}], "energy_above_that_mixture_meV_per_atom": 8}, "structure": {"cell": {"a": 3.539, "c": 10.576}, "sites": [["Mn", "1a", 0, 0, 0], ["Ni", "1c", 0.5, 0.5, 0], ["Ni", "2e", 0, 0.5, 0.5], ["Ni", "2h", 0.5, 0.5, 0.3344], ["Ni", "4i", 0, 0.5, 0.1681], ["Al", "2g", 0, 0, 0.3341]], "relaxed_in": "r²SCAN", "before_relaxation": {"source": "a calculated one from the Alexandria database", "space_group": "P4/mmm", "cell": {"a": 3.565, "c": 10.667}, "sites": [["Mn", "1a", 0, 0, 0], ["Ni", "1c", 0.5, 0.5, 0], ["Ni", "2e", 0, 0.5, 0.5], ["Ni", "2h", 0.5, 0.5, 0.3328], ["Ni", "4i", 0, 0.5, 0.1659], ["Al", "2g", 0, 0, 0.3339]]}}, "notes_on_the_results": {"notes": ["The relaxed crystal is itself among the listed phases, one built by analogy with a form of VNi₉Al₂."]}, "run_times": {"relaxation_and_ground_state": ["The learned potential PET-OMat, first guess at the structure, which DFT may not use (12 atoms): 13 s on 4 vCPUs (AMD EPYC).", "r²SCAN single point, 7 runs (12 atoms, spin-polarised): from 14 s (100 k-points) to 27 s (384 k-points, light settings) on 4 vCPUs (AMD EPYC), summing to 2.6 min.", "r²SCAN single point, 10 runs (spin-polarised): from 12 s (12 atoms, 726 k-points) to 2.4 min (48 atoms, 128 k-points, light settings) on 16 vCPUs (AMD EPYC), summing to 7.7 min.", "r²SCAN relaxation, 3 runs (spin-polarised): from 13 s (12 atoms, 288 k-points, 6 steps) to 1.7 min (48 atoms, 121 k-points, 4 steps) on 16 vCPUs (AMD EPYC), summing to 2.4 min.", "r²SCAN single point with band energies (12 atoms, 726 k-points, bands at 164 k-points, spin-polarised): 22 s on 16 vCPUs (AMD EPYC).", "Together these used 3.0 vCPU-hours."]}}